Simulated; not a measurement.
{"material": "amorphous Hf₆₄Al₃₆ oxide", "nominal_atomic_percent": {"Al": 12.77, "Hf": 22.7, "O": 64.54}, "how_its_cells_were_made": "The learned potential PET-MAD-S 1.6 cooled 6 melts of about 100 atoms (starting temperature 4200 to 4500 K) at 91 to 98 K/ps, with its pressure corrected to DFT's, to 45% of their starting temperature, and then to 300 K in a few ps. VASP, in r²SCAN+rVV10 without spin, then relaxed each glass's atoms and volume at 0 K. Springs kept the hot anions from pairing. So fast a quench leaves more disorder than a real glass has, and the composition may really crystallise or unmix.", "cell": "Number 4 of 6. One cell's values scatter about the glass's.", "atoms_in_the_cell": {"Al": 12, "Hf": 23, "O": 64}, "structure": {"method": "A learned potential's quench, last relaxed in r²SCAN+rVV10 by our DFT code.", "cubic_cell_side_angstrom": 10.556, "positions_angstrom": {"Al": [[3.99, 4.08, 1.09], [5.61, 8.54, 0.58], [7.91, 1.68, 5.59], [3.43, 6.87, 1.84], [6.74, 5.76, 9.07], [0.97, 4.42, 6.37], [3.65, 10.39, 3.51], [6.57, 10.53, 2.76], [8.55, 9.52, 0.78], [6.12, 9.49, 5.41], [3.46, 2.21, 6.03], [9.82, 9.08, 3.24]], "Hf": [[5.87, 3.25, 3.91], [9.28, 3.87, 3.38], [8.97, 4.42, 7.52], [1.69, 5.26, 9.56], [9.95, 6.52, 4.88], [0.89, 2.83, 1.11], [2.85, 7.35, 5.08], [6.51, 9.57, 8.57], [1.46, 9.9, 1.03], [9.49, 7.77, 8.93], [6.76, 5.88, 2.34], [1.58, 9.94, 7.67], [9.39, 9.84, 6.39], [4.16, 7.53, 7.96], [9.32, 1.18, 9.41], [3.33, 1.68, 9.15], [6.14, 1.58, 0.46], [2.25, 4.2, 3.81], [8.52, 4.34, 0.28], [6.3, 2.49, 7.88], [0.21, 6.68, 1.58], [0.9, 1.04, 4.54], [6.55, 6.38, 5.95]], "O": [[9.3, 8.52, 4.9], [7.59, 0.71, 8.29], [9.52, 3.22, 9.33], [9.94, 4.32, 5.59], [9.57, 9.55, 9.81], [8.81, 6.2, 1.28], [1.46, 5.86, 5.51], [9.5, 3.01, 1.52], [4.45, 6.67, 6.04], [3.05, 6.05, 3.39], [0.9, 10.0, 5.75], [10.41, 0.49, 7.9], [1.81, 3.06, 5.73], [0.39, 5.2, 3.19], [2.11, 7.95, 1.33], [3.19, 5.96, 8.51], [2.66, 3.4, 2.05], [4.44, 2.7, 0.14], [9.64, 1.14, 5.35], [7.54, 10.5, 5.59], [0.08, 8.35, 7.5], [5.3, 0.85, 9.2], [8.55, 5.78, 9.13], [2.73, 0.99, 7.28], [8.56, 6.24, 6.51], [2.7, 8.39, 6.91], [6.16, 7.02, 8.03], [5.17, 7.34, 1.78], [2.03, 3.15, 9.83], [7.07, 2.98, 9.91], [6.54, 5.49, 0.21], [7.89, 2.78, 4.26], [0.4, 7.62, 3.46], [0.52, 6.94, 9.95], [3.25, 8.75, 3.87], [0.64, 2.73, 3.33], [4.0, 3.42, 4.69], [7.28, 8.53, 10.44], [5.38, 10.26, 4.01], [4.25, 2.83, 7.65], [7.55, 4.08, 2.16], [6.6, 7.92, 4.86], [3.0, 1.01, 4.65], [0.35, 1.05, 0.36], [6.17, 1.72, 2.5], [3.19, 5.58, 0.6], [5.68, 10.15, 1.26], [2.3, 10.4, 9.62], [6.72, 4.54, 7.75], [4.77, 8.61, 9.6], [0.44, 10.42, 3.01], [8.1, 9.67, 2.6], [8.11, 8.76, 7.67], [8.52, 5.86, 3.74], [10.05, 8.68, 1.45], [8.24, 2.68, 7.03], [6.28, 5.15, 4.41], [0.43, 4.78, 0.6], [2.92, 0.21, 1.94], [0.48, 4.82, 7.95], [5.13, 4.49, 2.33], [6.04, 2.12, 5.83], [8.01, 0.65, 0.41], [5.34, 9.37, 6.98]]}}, "density": {"method": "The volume that VASP's r²SCAN+rVV10 gave after the learned potential's quench.", "known_error": "It was 4% from the measured density (root mean square) in 45 oxide glasses and dense films.", "g_per_cm3": 7.7}, "thermal_conductivity": {"method": "Calculated by the harmonic theory of Allen and Feldman, in r²SCAN+rVV10 without spin, by our plane-wave PAW DFT code. That relaxed the cell's atoms again at its volume, to 0.003 eV/Å, and found its force constants by perturbation theory, at 500 eV and Γ. They were interpolated to 4×4×4 wavevectors, with the long-ranged forces of the Born charges. A mode's diffusivity sums its couplings to the others by the heat flux, and we gave that sum's delta function a Gaussian's standard deviation of 1.3 meV, which is four spacings of the lower half of the modes. The modes have Bose–Einstein statistics, and the structure is frozen at every temperature. Anharmonicity, the long free paths of sound waves, any electrons' heat and a film's interfaces are left out.", "known_error": "It usually reads low, and it failed its check on films. For about 55 bulk oxide glasses at room temperature, it gave a median 0.8 of the measured value, and 0.65 to 1.1 for eight in ten. About a quarter of those were measured as diffusivities, which we multiplied by our own heat capacities. For 19 oxide and nitride films the median was 0.8 too, but that range was 0.5 to 1.6, and it predicted the changes between one laboratory's films no better than assuming none. In–Zn and In–Ga–Zn oxides read 0.45 to 0.75, and no oxide of Hf or Zr could be checked. Other temperatures are nearly unchecked, and the cold values can be much lower still, as Si₃N₄'s was at 100 K.", "at_300_k_w_per_m_k": 0.857, "along_x_y_and_z_at_300_k_w_per_m_k": [0.845, 0.845, 0.881], "by_temperature_w_per_m_k": {"100 K": 0.379, "150 K": 0.549, "200 K": 0.683, "250 K": 0.784, "300 K": 0.857, "400 K": 0.95, "500 K": 1.0, "600 K": 1.04}}, "dielectric_response": {"method": "Perturbation theory in r²SCAN+rVV10 by our DFT code, on a shifted 2×2×2 mesh, with the ions' part from the harmonic modes at Γ. One soft mode can dominate that part in a cell.", "known_error": "These weren't themselves checked against measurements. In 356 oxide cells both constants were a median 2% above those of a method in VASP, whose static constant erred by about 25% against measured oxides. That one was 1.6 to 1.8 times too high for five of nine films with much La or Zr, and only 0.4 to 0.6 of the four highest measured constants, those of Nb₂O₅, SrTa₂O₆, LaLuO₃ and a bismuth borate.", "electronic_dielectric_constant": 3.9, "static_dielectric_constant": 15.8, "mean_born_charges_e": {"Al": 2.95, "Hf": 4.83, "O": -2.29}}, "run_times": ["r²SCAN+rVV10 relaxation, perturbation theory with a field and Allen–Feldman sums in our DFT code (99 atoms): 724 s on 16 vCPUs (AMD EPYC)."]}